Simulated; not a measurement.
{"formula": "BaMoO4", "space_group": "I4_1/a", "property": "the thermal expansion, the Grüneisen parameter, and the volume and bulk modulus when warm", "method": {"name": "quasi-harmonic phonons, starting from the crystal as relaxed in r²SCAN", "program": "The DFT code; the learned potential PET-OMAD; the learned potential PET-MAD; the learned potential PET-OMat", "settings": {"functional": "PBEsol", "axes": false}, "run_in": "PBEsol", "by_quantity": ["bulk modulus: PBEsol, Reuss's bound at 300 K, on the crystal relaxed again in that", "Grüneisen parameter: PBEsol, quasi-harmonic to first order, at 300 K, on the crystal relaxed again in that", "heat capacity: PBEsol, quasi-harmonic to first order, at constant pressure, with the electrons' part, if any, at 300 K, on the crystal relaxed again in that", "linear thermal expansion: PBEsol, quasi-harmonic to first order, at 300 K, on the crystal relaxed again in that; a mean over directions", "mean linear thermal expansion: PBEsol, quasi-harmonic to first order, on the crystal relaxed again in that; a mean over directions"], "in_general": "Phonons at a few wavevectors are calculated with the crystal pulled and pushed, after relaxing it in the chosen functional. Grüneisen's relation gives the expansion, at the volume of 0 K. Further anharmonicity and magnetic disorder are left out. For 50 simple crystals at 300 K, PBEsol and r²SCAN were typically 5–10% off measurement, and one time in ten a quarter off (Adachi, 2009; Corruccini and Gniewek, 1961; others). The DFT code gives the forces and stresses. Our own scripts take the compliance and the phonons by finite differences, and sum over the modes. Learned potentials, on structures that they relaxed, usually guide the choice of wavevectors and swelling.", "caveats": ["Learned potentials only chose its wavevectors and screened its stability.", "Here the full approximation takes each frequency as a straight line in the strain. In our test on seven cubic crystals, a fifth to a third of its rise over the first-order value came from that simplification.", "This first-order formula was chosen here over the full quasi-harmonic one because it matched measured expansions better, and this crystal may have been among those compared."]}, "caution": "Some of these results are doubtful; see the notes after them.", "values": {"mean_linear_thermal_expansion_at_300_K_by_PBEsol_in_10⁻⁶/K": 12.4, "mean_linear_thermal_expansion_from_300_to_1000_K_by_PBEsol_in_10⁻⁶/K": 13.2, "mean_Grüneisen_parameter_at_300_K_by_PBEsol": 1.17, "thermal_pressure_coefficient_at_300_K_by_PBEsol_in_MPa/K": 2.29, "Reuss_bulk_modulus_at_300_K_by_PBEsol_in_GPa": "59.2 (and 63.0 at 0 K without vibrations)", "heat_capacity_at_constant_pressure_at_300_K_by_PBEsol_in_J/(K·mol_of_atoms)": 19.7, "volume_at_300_K_with_vibrations_by_PBEsol_in_Å³_per_atom": "16.59 (and 16.36 without them)", "mean_linear_thermal_expansion_at_300_K_in_the_full_quasi-harmonic_approximation_by_PBEsol_in_10⁻⁶/K": 13.4, "share_of_the_positive_part_of_the_expansion_at_300_K_that_modes_with_a_negative_Grüneisen_parameter_cancel_by_PBEsol_in_%": 2}, "structure": {"origin_choice": 2, "cell": {"a": 5.615, "c": 12.761}, "sites": [["Ba", "4a", 0, 0.25, 0.125], ["Mo", "4b", 0, 0.25, 0.625], ["O", "16f", 0.1209, 0.0177, 0.7025]], "relaxed_in": "r²SCAN", "starting_structure": "a measured one from the Crystallography Open Database"}, "notes_on_the_results": {"notes": ["Thermal expansion, quasi-harmonic to first order, in the DFT code with PBEsol, after relaxing the crystal again in that method, to 16.36 Å³ per atom. The phonons are frozen waves at 2 special wavevectors, in supercells of up to 24 atoms, with the crystal pulled and pushed by up to 0.8%. The wavevectors were chosen by the learned potentials PET-OMAD and PET-MAD, which give 13.5 and 9.5 × 10⁻⁶/K for the mean coefficient, on structures that the potentials relaxed and DFT didn't. In our tests such a set typically missed a denser one's mean coefficient by 1%, and one time in ten by 4%.", "At 300 K the mean linear coefficient is 12.4 × 10⁻⁶/K. The mean coefficient is 8.9 at 100 K, 11.5 at 200 K, 12.9 at 400 K, 13.1 at 500 K, 13.4 at 700 K, 13.5 at 1000 K and 13.6 at 1300 K, and averages 13.2 from 300 to 1000 K. The modes and the stiffness are kept as at 0 K, so a real crystal's coefficient usually rises further when hot.", "At 300 K the coefficient is the mean Grüneisen parameter, 1.17, times the heat capacity, 1.96 J/(K cm³), over three times the bulk modulus, 61.4 GPa by Reuss's bound, all at the volume that zero-point motion gives at 0 K. The first two multiply to the thermal pressure coefficient, by which the pressure rises at fixed volume: 2.29 MPa/K. The full quasi-harmonic approximation, which lets the crystal soften as it swells, gives 13.4 × 10⁻⁶/K, and in insulators tends to overshoot. Here the full approximation takes each frequency as a straight line in the strain. In our test on seven cubic crystals, a fifth to a third of its rise over the first-order value came from that simplification.", "The lowest third of the modes, at 91 cm⁻¹ on average and with 47% of their kinetic energy on Ba, have a Grüneisen parameter of 1.62, and add 7.2 × 10⁻⁶/K to the mean coefficient. For the middle third (239 cm⁻¹, 89% on O) those are 1.03 and 4.2, and for the highest (676 cm⁻¹, 87% on O) 0.47 and 1.0. In our test, a finer set of wavevectors typically moved such a parameter by under 0.1, but by up to 0.4, and a frequency by up to 6%. Modes with a negative Grüneisen parameter cancel 2% of what the rest adds.", "Zero-point motion changes the static crystal's volume by +0.57%, and warming to 300 K by a further +0.81%, which makes 16.59 Å³ per atom. That takes the bulk modulus from the static crystal's 63.0 GPa to 59.2. The heat capacity at 300 K is 19.4 J/(K·mol of atoms) at constant volume, and 19.7 at constant pressure.", "The calculated modes' frequencies follow, in cm⁻¹ at the volume of 0 K, with each one's Grüneisen parameter under an even pressure in brackets. At the zone-boundary point q = (0, 0, 1), which stands for 50.0% of the zone: 2 × 48 (−0.67), 2 × 64 (2.16), 2 × 92 (1.70), 2 × 93 (1.81), 2 × 112 (2.17), 2 × 124 (1.27), 2 × 149 (2.89), 2 × 162 (0.80), 2 × 174 (1.63), 2 × 306 (0.42), 2 × 312 (0.16), 2 × 331 (0.63), 2 × 354 (0.42), 2 × 359 (0.89), 2 × 785 (0.30), 2 × 810 (0.29), 2 × 860 (0.27), 2 × 892 (0.28). At q = (1/2, 0, 1/2), which stands for 50.0% of the zone: 55 (−0.19), 66 (1.37), 72 (1.98), 73 (1.04), 80 (1.73), 99 (2.54), 100 (2.49), 103 (2.38), 112 (2.03), 116 (2.28), 125 (1.68), 129 (2.75), 147 (1.05), 151 (1.99), 169 (0.51), 171 (1.14), 177 (2.21), 199 (1.47), 279 (−0.10), 305 (0.50), 310 (0.40), 318 (0.63), 322 (0.68), 327 (0.34), 348 (0.50), 351 (0.71), 357 (0.46), 361 (0.61), 792 (0.27), 793 (0.27), 803 (0.25), 807 (0.30), 826 (0.30), 889 (0.29), 2 × 891 (0.27). Here q is in the reciprocal axes of the conventional cell.", "In DFT the crystal is stable at the wavevectors that were calculated, near the volume that zero-point motion gives it, and hasn't been tested elsewhere. It is stable throughout the zone in the learned potentials PET-OMAD, PET-MAD and PET-OMat, on structures that the potentials relaxed and DFT didn't. Left out are defects, melting and other changes of phase, and any anharmonicity beyond the modes' shift with strain."], "on_the_method": {"caveats": ["The wavevectors were chosen by the learned potentials PET-OMAD and PET-MAD, which give 13.5 and 9.5 × 10⁻⁶/K for the mean coefficient, on structures that the potentials relaxed and DFT didn't. In our tests such a set typically missed a denser one's mean coefficient by 1%, and one time in ten by 4%.", "For the middle third (239 cm⁻¹, 89% on O) those are 1.03 and 4.2, and for the highest (676 cm⁻¹, 87% on O) 0.47 and 1.0. In our test, a finer set of wavevectors typically moved such a parameter by under 0.1, but by up to 0.4, and a frequency by up to 6%."]}}, "run_times": {"this_calculation": ["PBEsol single point, 62 runs: from 3 s (12 atoms, 4×4×4 k-mesh) to 42 s (24 atoms, 24 k-points) on 4 vCPUs (Intel Xeon), summing to 24 min.", "PBEsol relaxation (12 atoms, 4×4×4 k-mesh, 5 steps): 45 s on 4 vCPUs (Intel Xeon).", "The learned potential PET-OMAD, relaxation, and quasi-harmonic phonons in supercells (12-atom unit cell): 50 s on 4 vCPUs (AMD EPYC).", "The learned potential PET-MAD, relaxation, and quasi-harmonic phonons in supercells (12-atom unit cell): 62 s on 4 vCPUs (AMD EPYC).", "The learned potential PET-OMat, relaxation, and quasi-harmonic phonons in supercells (12-atom unit cell): 50 s on 4 vCPUs (AMD EPYC).", "Together these used 1.8 vCPU-hours."]}}